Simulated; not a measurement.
{"material": "ZrCu₅ on H-terminated diamond(111)", "family": "contacts to diamond", "design": {"semiconductor": "diamond", "face": "(111)", "contact": "ZrCu5", "termination": "H"}, "name": "ZrCu₅ on H-terminated diamond(111)", "semiconductor": "diamond", "semiconductor_face": "(111)", "contact": "ZrCu5", "contact_structure": "relaxed from COD 1524372", "contact_space_group": "F-43m", "spin": "none, so any magnetic order is left out", "terminating_element": "H", "segregated_element": null, "method": "Periodic cells of alternating semiconductor and contact, each with two interfaces and its own orientation of the contact, which takes the strain. The learned potential PET-MAD chose each cell's endings and arrangement. Our DFT code then relaxed all but the semiconductor's middle in r²SCAN (PAW, 480 eV). A barrier joins r²SCAN's Fermi level to the bulk's HSE06 band edges through the electrostatic potential in that middle, with spin–orbit coupling in the valence edge. It and the interface energy are means of the cell's two interfaces. The interface energy is against the bulk semiconductor and the strained contact, whose strain energy is the learned potential's, at the chemical potentials given, which are in the middle of any range that is left free, and against the pure element for any added atoms. That with no reservoir has each cell at the potentials that favour it least, of those that the two crystals allow. A relaxation has settled once its forces are under 0.12 eV/Å and the next step promises under 0.03 eV, or once they are under 0.35 eV/Å and two steps have gained under 0.03 eV.", "check_against_measurements": {"summary": "This method failed its comparison with measurements on such contacts. Against published hole barriers of 38 contacts on bare or terminated diamond, it was 0.62 eV off (root mean square), and 0.31 eV too high on average. The difference between two contacts or terminations was 0.66 eV off, which ties with the 0.67 eV of predicting none. Compounds and interface energies are unchecked. That comparison came before terminated faces were made to keep their order, and a rerun of most of those cases was no better. The calculated gap is 5.30 eV, against a measured 5.47 (as quoted by Baumann and Nemanich, Journal of Applied Physics 83, 2072, 1998). So these values are this method's, and aren't known to be a real contact's.", "properties": {}}, "notes": ["every interface is clean and at 0 K; the search lets the outer 3 to 4 Å of each crystal mix, which for a reactive metal can take up most or all of the contact, as that may be only 11 Å thick", "the search is short and can miss the lowest arrangement, and the barriers have no image lowering or band bending", "the k-mesh is shifted to leave out the zone's centre, so states at a band's very edge aren't sampled; a negative barrier means that the Fermi level lies in the band, and its size is rough", "VASP supplied the band edges' small steps from the k-mesh to the true extrema, and the spin–orbit shift", "each face has one terminating atom for each of its outer atoms, and the search favoured arrangements that keep that layer on it under the contact"], "electron_barrier_eV": 4.35, "hole_barrier_eV": 0.95, "hse06_band_gap_eV": 5.3, "interface_energy_J_per_m2": 0.48, "interface_energy_with_no_reservoir_J_per_m2": 0.51, "values_are": "means over the cells", "cells_without_a_result": 0, "barrier_standard_error_eV": 0.1, "barrier_standard_error_is": "from the 0.14 eV by which such a contact's cells usually scatter", "chemical_potentials_against_the_elements_eV": {"C": 0.0, "Zr": -0.41, "Cu": -0.08}, "cells": [{"contact_face": "(111)", "contact_strains_percent": [4.3, 4.3], "area_angstrom2": 22.0, "formula": "C88H8Cu16Zr3", "electron_barrier_eV": 4.37, "hole_barrier_eV": 0.93, "interface_energy_J_per_m2": 0.48, "rough_electron_barriers_at_the_semiconductors_upper_and_lower_faces_from_the_field_in_its_middle_eV": [4.28, 4.45], "k_mesh": [6, 6, 1], "largest_force_eV_per_angstrom": 0.203, "relaxation_settled": true, "thickest_mixed_layer_angstrom": 0.0, "contact_atoms": 19, "contact_atoms_over_3.6_angstrom_from_the_semiconductors": 17, "structure_from_the_learned_potential": {"lattice_angstrom": [[5.035, 0.0, 0.0], [-2.518, 4.361, 0.0], [2.512, -1.519, 38.01]], "species": ["Zr", "Cu", "Cu", "Cu", "Cu", "H", "H", "H", "H", "C", "C", "C", "C", "C", "C", "C", "C", "C", "C", "C", "C", "C", "C", "C", "C", "C", "C", "C", "C", "C", "C", "C", "C", "C", "C", "C", "C", "C", "C", "C", "C", "C", "C", "C", "C", "C", "C", "C", "C", "C", "C", "C", "C", "C", "C", "C", "C", "C", "C", "C", "C", "C", "C", "C", "C", "C", "C", "C", "C", "C", "C", "C", "C", "C", "C", "C", "C", "C", "C", "C", "C", "C", "C", "C", "C", "C", "C", "C", "C", "C", "C", "C", "C", "C", "C", "C", "C", "H", "H", "H", "H", "Cu", "Cu", "Zr", "Cu", "Cu", "Cu", "Cu", "Cu", "Zr", "Cu", "Cu", "Cu", "Cu", "Cu"], "cartesian_positions_angstrom": [[2.525, 0.056, -16.067], [1.29, 2.252, -14.513], [3.759, 2.251, -14.512], [2.525, 4.392, -14.512], [2.52, 0.06, -13.573], [2.542, -0.004, -11.611], [5.051, -0.002, -11.611], [-1.254, 2.178, -11.613], [1.261, 2.189, -11.613], [3.777, 2.183, -10.51], [0.001, 0.0, -10.509], [1.261, 2.184, -10.509], [2.518, 0.0, -10.492], [3.781, 0.732, -10.023], [0.002, 2.91, -10.021], [2.522, 2.912, -10.022], [1.256, 0.728, -10.019], [0.003, 2.909, -8.478], [2.518, 2.911, -8.482], [3.78, 0.729, -8.477], [1.26, 0.732, -8.477], [1.263, 3.637, -7.963], [2.52, 1.454, -7.964], [0.003, 1.454, -7.96], [-1.258, 3.636, -7.962], [1.261, 3.633, -6.419], [2.521, 1.456, -6.422], [0.004, 1.454, -6.42], [-1.258, 3.635, -6.421], [3.781, 2.183, -5.908], [5.037, 0.0, -5.91], [2.521, -0.0, -5.912], [1.261, 2.183, -5.907], [3.78, 2.184, -4.37], [1.262, 2.182, -4.368], [0.001, 4.363, -4.37], [2.518, 4.36, -4.367], [1.26, 0.727, -3.857], [0.003, 2.911, -3.856], [3.778, 0.728, -3.858], [2.521, 2.908, -3.853], [1.259, 0.727, -2.313], [0.0, 2.907, -2.313], [3.777, 0.727, -2.313], [2.518, 2.907, -2.313], [2.518, 1.454, -1.799], [1.259, 3.634, -1.799], [0.0, 1.454, -1.799], [-1.259, 3.634, -1.799], [2.518, 1.454, -0.257], [1.259, 3.634, -0.257], [0.0, 1.454, -0.257], [-1.259, 3.634, -0.257], [-1.259, 2.18, 0.257], [-2.518, 4.361, 0.257], [1.259, 2.18, 0.257], [0.0, 4.361, 0.257], [-1.259, 2.18, 1.799], [-2.518, 4.361, 1.799], [1.259, 2.18, 1.799], [0.0, 4.361, 1.799], [0.0, 2.907, 2.313], [1.259, 0.727, 2.313], [2.518, 2.907, 2.313], [3.777, 0.727, 2.313], [0.001, 2.904, 3.856], [1.264, 0.727, 3.854], [2.52, 2.91, 3.855], [3.777, 0.729, 3.856], [-1.256, 3.635, 4.366], [2.521, 1.457, 4.372], [0.003, 1.449, 4.365], [1.259, 3.636, 4.366], [-1.258, 3.633, 5.907], [2.52, 1.457, 5.912], [1.261, 3.635, 5.907], [0.003, 1.453, 5.904], [-1.254, 2.181, 6.422], [2.518, 0.001, 6.418], [1.258, 2.182, 6.422], [2.52, 4.361, 6.422], [1.26, 2.182, 7.961], [-1.257, 2.183, 7.965], [-0.0, 0.0, 7.966], [2.514, 0.002, 7.963], [2.519, 2.907, 8.479], [0.004, 2.909, 8.478], [1.258, 0.729, 8.478], [3.774, 0.728, 8.477], [2.517, 2.911, 10.021], [0.0, 2.907, 10.023], [1.259, 0.729, 10.022], [3.78, 0.727, 10.024], [0.001, 1.452, 10.504], [1.256, 3.635, 10.502], [2.516, 1.456, 10.498], [-1.26, 3.633, 10.498], [1.268, 3.64, 11.613], [-1.262, 3.634, 11.61], [2.518, 1.466, 11.61], [0.002, 1.459, 11.624], [2.526, 2.905, 13.737], [0.005, 1.45, 13.75], [2.526, 0.001, 14.38], [1.259, 2.175, 15.761], [-1.247, 2.174, 15.763], [0.008, 0.003, 15.764], [2.52, -0.006, 17.159], [2.523, 2.901, 17.68], [0.006, 1.449, 18.168], [-1.234, 3.638, 19.593], [1.243, 3.638, 19.593], [2.523, 1.421, 19.593], [-0.003, 1.446, 21.027], [2.52, -0.008, 21.54]]}, "structure_relaxed_in_r2scan": {"lattice_angstrom": [[5.035, 0.0, 0.0], [-2.518, 4.361, 0.0], [2.524, -1.505, 38.171]], "species": ["Zr", "Cu", "Cu", "Cu", "Cu", "H", "H", "H", "H", "C", "C", "C", "C", "C", "C", "C", "C", "C", "C", "C", "C", "C", "C", "C", "C", "C", "C", "C", "C", "C", "C", "C", "C", "C", "C", "C", "C", "C", "C", "C", "C", "C", "C", "C", "C", "C", "C", "C", "C", "C", "C", "C", "C", "C", "C", "C", "C", "C", "C", "C", "C", "C", "C", "C", "C", "C", "C", "C", "C", "C", "C", "C", "C", "C", "C", "C", "C", "C", "C", "C", "C", "C", "C", "C", "C", "C", "C", "C", "C", "C", "C", "C", "C", "C", "C", "C", "C", "H", "H", "H", "H", "Cu", "Cu", "Zr", "Cu", "Cu", "Cu", "Cu", "Cu", "Zr", "Cu", "Cu", "Cu", "Cu", "Cu"], "cartesian_positions_angstrom": [[2.506, 0.055, -16.134], [1.268, 2.247, -14.578], [3.745, 2.246, -14.576], [2.506, 4.391, -14.578], [2.511, 0.051, -13.646], [2.52, 0.001, -11.617], [5.039, -0.001, -11.624], [-1.254, 2.174, -11.618], [1.263, 2.187, -11.621], [3.778, 2.184, -10.514], [0.0, 0.0, -10.52], [1.261, 2.183, -10.517], [2.52, 0.002, -10.5], [3.779, 0.73, -10.028], [0.0, 2.906, -10.027], [2.517, 2.908, -10.029], [1.256, 0.728, -10.028], [0.001, 2.908, -8.477], [2.518, 2.906, -8.478], [3.776, 0.727, -8.475], [1.258, 0.726, -8.477], [1.258, 3.632, -7.963], [2.515, 1.454, -7.962], [0.002, 1.456, -7.968], [-1.259, 3.634, -7.968], [1.256, 3.634, -6.423], [2.518, 1.455, -6.42], [-0.001, 1.454, -6.426], [-1.262, 3.636, -6.426], [3.777, 2.182, -5.911], [5.031, 0.0, -5.908], [2.514, 0.0, -5.909], [1.257, 2.179, -5.91], [3.777, 2.18, -4.37], [1.258, 2.178, -4.368], [-0.002, 4.361, -4.368], [2.518, 4.361, -4.367], [1.258, 0.725, -3.851], [-0.001, 2.908, -3.853], [3.773, 0.726, -3.855], [2.517, 2.906, -3.854], [1.259, 0.727, -2.313], [0.0, 2.907, -2.313], [3.777, 0.727, -2.313], [2.518, 2.907, -2.313], [2.518, 1.454, -1.799], [1.259, 3.634, -1.799], [0.0, 1.454, -1.799], [-1.259, 3.634, -1.799], [2.518, 1.454, -0.257], [1.259, 3.634, -0.257], [0.0, 1.454, -0.257], [-1.259, 3.634, -0.257], [-1.259, 2.18, 0.257], [-2.518, 4.361, 0.257], [1.259, 2.18, 0.257], [0.0, 4.361, 0.257], [-1.259, 2.18, 1.799], [-2.518, 4.361, 1.799], [1.259, 2.18, 1.799], [0.0, 4.361, 1.799], [0.0, 2.907, 2.313], [1.259, 0.727, 2.313], [2.518, 2.907, 2.313], [3.777, 0.727, 2.313], [-0.0, 2.906, 3.853], [1.257, 0.726, 3.853], [2.518, 2.908, 3.853], [3.777, 0.727, 3.852], [-1.258, 3.634, 4.368], [2.517, 1.453, 4.367], [-0.001, 1.454, 4.368], [1.258, 3.634, 4.366], [-1.258, 3.633, 5.908], [2.517, 1.455, 5.908], [1.257, 3.633, 5.908], [0.001, 1.451, 5.907], [-1.256, 2.178, 6.421], [2.517, 0.001, 6.421], [1.256, 2.18, 6.42], [2.517, 4.359, 6.42], [1.258, 2.18, 7.962], [-1.259, 2.18, 7.962], [-0.001, 0.001, 7.962], [2.517, -0.001, 7.962], [2.517, 2.907, 8.473], [-0.001, 2.908, 8.471], [1.26, 0.726, 8.472], [3.774, 0.726, 8.473], [2.518, 2.908, 10.024], [0.001, 2.908, 10.023], [1.262, 0.727, 10.025], [3.775, 0.726, 10.025], [0.001, 1.454, 10.505], [1.26, 3.635, 10.507], [2.52, 1.456, 10.51], [-1.257, 3.635, 10.506], [1.268, 3.637, 11.616], [-1.264, 3.632, 11.616], [2.516, 1.457, 11.619], [-0.004, 1.456, 11.618], [2.515, 2.91, 13.954], [0.013, 1.447, 13.949], [2.529, -0.006, 14.568], [1.249, 2.166, 15.937], [-1.239, 2.17, 15.932], [0.008, 0.017, 15.937], [2.526, -0.004, 17.353], [2.525, 2.904, 17.809], [0.013, 1.446, 18.377], [-1.227, 3.642, 19.705], [1.24, 3.646, 19.711], [2.527, 1.422, 19.705], [-0.001, 1.454, 21.198], [2.511, 0.004, 21.652]]}}, {"contact_face": "(111)", "contact_strains_percent": [4.3, 4.3], "area_angstrom2": 22.0, "formula": "C80H8Cu16Zr3", "electron_barrier_eV": 4.33, "hole_barrier_eV": 0.97, "interface_energy_J_per_m2": 0.48, "rough_electron_barriers_at_the_semiconductors_upper_and_lower_faces_from_the_field_in_its_middle_eV": [4.24, 4.42], "k_mesh": [6, 6, 1], "largest_force_eV_per_angstrom": 0.215, "relaxation_settled": true, "thickest_mixed_layer_angstrom": 0.0, "contact_atoms": 19, "contact_atoms_over_3.6_angstrom_from_the_semiconductors": 17, "structure_from_the_learned_potential": {"lattice_angstrom": [[5.035, 0.0, 0.0], [-2.518, 4.361, 0.0], [1.28, -0.796, 35.964]], "species": ["Zr", "Cu", "Cu", "Cu", "Cu", "H", "H", "H", "H", "C", "C", "C", "C", "C", "C", "C", "C", "C", "C", "C", "C", "C", "C", "C", "C", "C", "C", "C", "C", "C", "C", "C", "C", "C", "C", "C", "C", "C", "C", "C", "C", "C", "C", "C", "C", "C", "C", "C", "C", "C", "C", "C", "C", "C", "C", "C", "C", "C", "C", "C", "C", "C", "C", "C", "C", "C", "C", "C", "C", "C", "C", "C", "C", "C", "C", "C", "C", "C", "C", "C", "C", "C", "C", "C", "C", "C", "C", "C", "C", "H", "H", "H", "H", "Cu", "Cu", "Zr", "Cu", "Cu", "Cu", "Cu", "Cu", "Zr", "Cu", "Cu", "Cu", "Cu", "Cu"], "cartesian_positions_angstrom": [[3.759, 2.238, -16.06], [2.524, 0.043, -14.507], [1.242, 2.265, -14.507], [4.994, 0.043, -14.505], [3.755, 2.238, -13.567], [3.779, 2.179, -11.601], [-0.002, 4.362, -11.601], [1.258, 2.18, -11.604], [0.008, 0.002, -11.603], [-0.001, 4.362, -10.498], [1.259, 2.18, -10.501], [2.521, 4.361, -10.5], [3.778, 2.183, -10.481], [2.517, 2.909, -10.014], [3.779, 0.725, -10.014], [0.004, 2.91, -10.013], [1.26, 0.728, -10.014], [2.519, 2.91, -8.466], [3.777, 0.727, -8.465], [1.26, 0.73, -8.469], [0.001, 2.907, -8.466], [0.001, 1.454, -7.952], [1.259, 3.634, -7.954], [2.519, 1.456, -7.953], [-1.257, 3.637, -7.953], [0.001, 1.454, -6.413], [2.517, 1.455, -6.414], [1.26, 3.633, -6.414], [-1.259, 3.633, -6.414], [2.518, 4.361, -5.902], [3.777, 2.18, -5.902], [1.259, 2.181, -5.902], [0.001, 4.361, -5.903], [1.258, 2.178, -4.361], [-2.518, 4.359, -4.359], [3.776, 2.179, -4.36], [2.517, -0.0, -4.362], [1.259, 0.724, -3.849], [-0.0, 2.907, -3.85], [3.775, 0.725, -3.851], [2.517, 2.905, -3.85], [1.259, 0.727, -2.313], [0.0, 2.907, -2.313], [3.777, 0.727, -2.313], [2.518, 2.907, -2.313], [2.518, 1.454, -1.799], [1.259, 3.634, -1.799], [0.0, 1.454, -1.799], [-1.259, 3.634, -1.799], [2.518, 1.454, -0.257], [1.259, 3.634, -0.257], [0.0, 1.454, -0.257], [-1.259, 3.634, -0.257], [-1.259, 2.18, 0.257], [-2.518, 4.361, 0.257], [1.259, 2.18, 0.257], [0.0, 4.361, 0.257], [-1.259, 2.18, 1.799], [-2.518, 4.361, 1.799], [1.259, 2.18, 1.799], [0.0, 4.361, 1.799], [0.0, 2.907, 2.313], [1.259, 0.727, 2.313], [2.518, 2.907, 2.313], [3.777, 0.727, 2.313], [0.002, 2.907, 3.85], [1.259, 0.726, 3.849], [2.517, 2.909, 3.852], [3.777, 0.724, 3.85], [-0.001, 1.453, 4.363], [2.519, 1.453, 4.362], [-1.256, 3.633, 4.362], [1.257, 3.633, 4.364], [2.515, 1.456, 5.904], [-0.003, 1.454, 5.908], [-1.262, 3.635, 5.906], [1.258, 3.634, 5.908], [-2.52, 4.362, 6.418], [3.773, 2.181, 6.421], [1.257, 2.18, 6.421], [2.516, 0.002, 6.42], [-0.001, -0.002, 7.967], [3.775, 2.18, 7.966], [1.26, 2.183, 7.967], [2.518, -0.002, 7.97], [2.519, 2.904, 8.444], [1.259, 0.728, 8.444], [3.775, 0.729, 8.448], [-0.002, 2.904, 8.451], [1.252, 0.731, 9.556], [3.785, 0.733, 9.56], [2.52, 2.906, 9.564], [-0.001, 2.897, 9.562], [0.005, 1.446, 11.698], [2.521, 2.897, 11.707], [2.524, -0.007, 12.34], [-2.511, 4.344, 13.722], [-1.26, 2.174, 13.722], [1.268, 2.175, 13.723], [2.521, -0.01, 15.121], [0.006, 1.441, 15.639], [2.525, 2.9, 16.128], [0.006, 2.918, 17.552], [1.286, 0.703, 17.553], [3.761, 0.701, 17.553], [2.518, 2.896, 18.99], [0.004, 4.347, 19.501]]}, "structure_relaxed_in_r2scan": {"lattice_angstrom": [[5.035, 0.0, 0.0], [-2.518, 4.361, 0.0], [1.29, -0.809, 36.076]], "species": ["Zr", "Cu", "Cu", "Cu", "Cu", "H", "H", "H", "H", "C", "C", "C", "C", "C", "C", "C", "C", "C", "C", "C", "C", "C", "C", "C", "C", "C", "C", "C", "C", "C", "C", "C", "C", "C", "C", "C", "C", "C", "C", "C", "C", "C", "C", "C", "C", "C", "C", "C", "C", "C", "C", "C", "C", "C", "C", "C", "C", "C", "C", "C", "C", "C", "C", "C", "C", "C", "C", "C", "C", "C", "C", "C", "C", "C", "C", "C", "C", "C", "C", "C", "C", "C", "C", "C", "C", "C", "C", "C", "C", "H", "H", "H", "H", "Cu", "Cu", "Zr", "Cu", "Cu", "Cu", "Cu", "Cu", "Zr", "Cu", "Cu", "Cu", "Cu", "Cu"], "cartesian_positions_angstrom": [[3.768, 2.242, -16.142], [2.527, 0.05, -14.576], [1.25, 2.266, -14.578], [5.005, 0.049, -14.577], [3.762, 2.243, -13.654], [3.778, 2.179, -11.627], [0.002, 4.361, -11.63], [1.259, 2.182, -11.619], [-0.001, 0.0, -11.623], [0.0, 4.362, -10.526], [1.259, 2.18, -10.514], [2.518, 4.361, -10.518], [3.777, 2.181, -10.508], [2.518, 2.908, -10.03], [3.775, 0.726, -10.034], [0.0, 2.91, -10.033], [1.261, 0.725, -10.032], [2.516, 2.908, -8.479], [3.779, 0.727, -8.483], [1.257, 0.729, -8.482], [0.002, 2.905, -8.482], [-0.0, 1.454, -7.964], [1.258, 3.636, -7.966], [2.519, 1.452, -7.97], [-1.257, 3.635, -7.973], [0.001, 1.453, -6.421], [2.517, 1.454, -6.427], [1.26, 3.634, -6.423], [-1.259, 3.634, -6.43], [2.519, 4.36, -5.91], [3.776, 2.182, -5.912], [1.26, 2.181, -5.908], [-0.001, 4.361, -5.915], [1.258, 2.18, -4.366], [-2.518, 4.361, -4.369], [3.777, 2.18, -4.37], [2.518, -0.0, -4.374], [1.26, 0.726, -3.855], [-0.001, 2.909, -3.855], [3.775, 0.726, -3.855], [2.518, 2.907, -3.855], [1.259, 0.727, -2.313], [0.0, 2.907, -2.313], [3.777, 0.727, -2.313], [2.518, 2.907, -2.313], [2.518, 1.454, -1.799], [1.259, 3.634, -1.799], [0.0, 1.454, -1.799], [-1.259, 3.634, -1.799], [2.518, 1.454, -0.257], [1.259, 3.634, -0.257], [0.0, 1.454, -0.257], [-1.259, 3.634, -0.257], [-1.259, 2.18, 0.257], [-2.518, 4.361, 0.257], [1.259, 2.18, 0.257], [0.0, 4.361, 0.257], [-1.259, 2.18, 1.799], [-2.518, 4.361, 1.799], [1.259, 2.18, 1.799], [0.0, 4.361, 1.799], [0.0, 2.907, 2.313], [1.259, 0.727, 2.313], [2.518, 2.907, 2.313], [3.777, 0.727, 2.313], [0.001, 2.908, 3.854], [1.259, 0.726, 3.853], [2.517, 2.908, 3.854], [3.777, 0.725, 3.854], [0.0, 1.454, 4.365], [2.518, 1.454, 4.364], [-1.259, 3.634, 4.367], [1.259, 3.634, 4.37], [2.518, 1.454, 5.906], [0.0, 1.454, 5.907], [-1.258, 3.634, 5.909], [1.258, 3.633, 5.912], [-2.517, 4.362, 6.419], [3.776, 2.18, 6.42], [1.259, 2.179, 6.421], [2.518, 0.002, 6.42], [-0.0, -0.002, 7.97], [3.778, 2.181, 7.972], [1.259, 2.182, 7.973], [2.519, -0.002, 7.971], [2.519, 2.907, 8.456], [1.26, 0.726, 8.448], [3.777, 0.726, 8.452], [0.0, 2.907, 8.457], [1.253, 0.731, 9.557], [3.784, 0.73, 9.561], [2.518, 2.907, 9.568], [0.001, 2.9, 9.566], [0.024, 1.43, 11.862], [2.524, 2.896, 11.856], [2.527, -0.014, 12.473], [-2.505, 4.323, 13.842], [-1.259, 2.171, 13.839], [1.29, 2.174, 13.844], [2.526, -0.012, 15.257], [0.012, 1.437, 15.714], [2.517, 2.904, 16.291], [0.006, 2.925, 17.607], [1.296, 0.701, 17.616], [3.758, 0.705, 17.609], [2.533, 2.89, 19.101], [0.023, 4.339, 19.558]]}}], "run_times": ["structure search with the learned potential PET-MAD, 2 runs (107 to 115 atoms): 559 to 1,099 s each on 16 vCPUs (AMD EPYC, Intel Xeon).", "r²SCAN relaxation in our DFT code, 2 runs (107 to 115 atoms): 171 to 208 s each on 16 vCPUs (Intel Xeon).", "r²SCAN single point in our DFT code, 2 runs (107 to 115 atoms): 229 to 376 s each on 16 vCPUs (Intel Xeon)."]}